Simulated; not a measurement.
{"formula": "BaSrVS4", "space_group": "P2_1/m", "property": "refractive index and optical absorption", "method": {"name": "r²SCAN+rVV10 by independent particles, moved to HSE06's gap, without excitons, local fields, phonons or spin–orbit coupling", "program": "dft", "known_error": "We have no test on magnets, and in our tests on 54 other crystals with direct gaps over 1.2 eV, it missed the refractive index measured below the gap by 3% on average."}, "notes": ["HSE06 can open a false gap in a magnetic chalcogenide, pnictide or intermetallic compound of V, Cr, Fe, Co or Ni that is really a metal, or make a real gap far too wide: in one of our tests three times the measured one.", "The onsets share the error of HSE06's gap. In our tests on 44 magnetic insulators of 3d metals, HSE06 missed the measured gap, mostly an edge of absorption, by 0.7 eV on average, and was usually too wide.", "Coordinates of k are in the reciprocal axes of the conventional cell.", "The remaining notes are on the crystal's structure and ground state.", "r²SCAN+rVV10 can choose the wrong magnetic order, or give one to a crystal that really has none."], "caution": "Some of these results are doubtful; see the notes after them.", "structure": {"cell": {"a": 6.709, "b": 6.574, "c": 8.678, "beta": 108.63}, "sites": [["Ba", "2e", 0.213, 0.25, 0.4254], ["Sr", "2e", 0.2781, 0.25, 0.9527], ["V", "2e", 0.7135, 0.25, 0.8028], ["S", "2e", 0.8899, 0.25, 0.0634], ["S", "2e", 0.9149, 0.25, 0.6432], ["S", "4f", 0.5073, 0.0054, 0.2546]], "relaxed_in": "r²SCAN+rVV10", "starting_structure": "a calculated one from the Alexandria database"}, "values": {"refractive_index_at_long_wavelengths": 2.57, "electronic_permittivity": 6.6, "refractive_index_at_589_nm": 2.15, "refractive_index_at_589_nm_by_polarisation": {"at 12° from b": 1.81, "at 12° from a": 2.18, "at 14° from c": 2.42}, "birefringence_at_long_wavelengths": 0.372, "birefringence_at_589_nm": 0.61, "abbe_number": null, "onset_of_direct_absorption_at_1_per_μm_eV": 1.45, "onset_above_band_gap_eV": 0.01, "onset_of_direct_absorption_at_10_per_μm_eV": 1.46, "direct_absorption_at_589_nm_per_μm": 1.1, "efficiency_of_an_ideal_solar_cell_0.5_μm_thick_by_direct_absorption_percent": 30.5}, "ground_state": {"method": "r²SCAN+rVV10", "program": "dft", "energy_above_hull_meV_per_atom": 41, "magnetic_order": "ferromagnetic", "kind_of_order_is_decided_in_this_method": false}, "notes_on_the_results": {"notes": ["Every transition is moved up by 1.22 eV, which makes the least direct gap 1.45 eV, as in HSE06. That is also its band gap, to within 0.02 eV.", "The transition across r²SCAN+rVV10's least direct gap, at a point near k = (0.12, 0.25, −0.12), is weak: its Kane energy 2|p|²/m is 0.10 eV, as a mean over polarisations. No transition at that point up to 3.0 eV higher has a mean Kane energy of 1 eV. But absorption is strong just above that gap, so the transition across the least direct gap doesn't describe the edge.", "The polarisations' onsets lie close together: their spread, from where one reaches 1 per μm to where all do, is 0.01 eV.", "Up to 8 eV, the mean ε₂, smoothed, has peaks of 10 at 1.6 eV, 1.1 at 2.4 eV and 6.8 at 5.0 eV.", "Light of 589 nm lies above the direct gap, so the index there is the real part of a complex one, which we haven't tested and which can change fast with the wavelength. The mean index rises by 0.6427 from 656 to 486 nm, for an Abbe number of 1.8, which doesn't count, since the crystal absorbs at or near those wavelengths.", "Sunlight (AM1.5G) offers 31.1 mA/cm² above the band gap of 1.44 eV, of which a film 500 nm thick on a mirror, with no reflection at its front, absorbs 29.0. With only the radiative loss of a perfect absorber with that gap, a film's efficiency would be 30.5%. That is as uncertain as the absorption near the edge.", "The shift exceeds the gap that it corrects, so the strength of the absorption near the edge is uncertain. Where that absorption is strong, the index is uncertain too, even at long wavelengths. In a magnet one shift for all transitions is crude, and those within an ion's own shell, which colour many such crystals, are missing. Its magnetic order, with its orbitals, has less symmetry than the given structure, and so adds to any difference between polarisations. Domains, or warmth, would average that part out.", "The remaining notes are on the crystal's structure and ground state.", "The magnetic order is undecided, since an order that lay near or below parallel spins in rougher runs has no final run on this structure.", "A distortion to a lower symmetry strains the crystal by up to 0.5% and shifts atoms by up to 0.03 Å, which is averaged out in the structure that is given.", "Calculated moments can open a gap as narrow as this crystal's in one that is really a metal, as r²SCAN's do in TaSe₂, though a real gap may also be wider."]}, "run_times": {"this_property": ["HSE06 single point with band energies (14 atoms, 24 k-points, bands at 9 k-points, spin-polarised): 89 s on 16 vCPUs (AMD EPYC).", "r²SCAN+rVV10 single point with independent-particle optics, 2 runs (14 atoms, 96 k-points, spin-polarised): 78 s (1 k-point for the optics, 49 empty bands) and 14 min (96 empty bands) on 16 vCPUs (AMD EPYC).", "Together these used 4.5 vCPU-hours."]}}